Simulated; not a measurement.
{"formula": "MnAu6Sn", "space_group": "C2/m", "property": "relaxed structure and formation energy", "method": {"name": "r²SCAN", "program": "dft", "known_error": "On magnetic metals in our tests, it missed measured formation enthalpies by 0.08 eV per atom and volumes by 2% on average. Its competing phases and elements may have used any of our builds. Put on one zero, their energies agreed within 0.13 meV per atom in nine of ten, but about one magnetic run in fifty ended in another state."}, "notes": ["A learned potential took the relaxation's first steps, and DFT finished it. No distortion of lower symmetry was looked for, except any that an order of spins or orbitals brings, so the crystal may be unstable against one.", "The values with spin–orbit coupling rest on a further run, with no atom moved and the spins started along c. All the others leave it out.", "The hull is built from a list of measured and predicted phases of these elements, in the same method. Most of those were relaxed by a learned potential and then loosely by DFT, which in a few left the potential's cell as it was.", "In our tests the cohesive energies of 22 transition metals missed by 0.4 eV per atom on average, and a compound carries its elements' errors in proportion.", "The states at the Fermi level are averaged over about 0.1 eV.", "A label such as Au1 counts that element's sites, in the structure's order.", "The formation energy is relative to antiferromagnetic δ-Mn (lower in r²SCAN than its usual form), fcc Au and grey Sn.", "Our list of phases has no other structure of this formula, so none was compared.", "r²SCAN puts grey tin, the reference for Sn, about 0.1 eV per atom too far below white tin, the metal (against the real difference in Mehl et al., arXiv:2010.07168). So a metal's formation energy can be about 0.1 eV too high for each Sn atom, as our fit to measured intermetallics also finds, with a wide scatter. That changes its energy above the hull only where elemental Sn is a competing phase.", "A non-collinear magnetic order, of which none was calculated, may be lower.", "r²SCAN can give a metal moments that are too large, or that the real one lacks, and can choose the wrong order."], "values": {"formation_energy_eV_per_atom": -0.11, "energy_above_hull_meV_per_atom": 47, "cohesive_energy_eV_per_atom": 3.49, "band_gap_eV": 0.0, "states_at_fermi_level_per_eV_per_atom": 0.3, "unenhanced_sommerfeld_coefficient_mJ_per_K2_per_mol_of_atoms": 0.72, "density_g_per_cm3": 15.66, "volume_Å3_per_atom": 17.97, "magnetic_order": "ferromagnetic", "kind_of_order_is_decided_in_this_method": true, "net_moment_μB_per_formula_unit": 4.46, "formation_energy_with_spin_orbit_eV_per_atom": -0.112, "band_gap_with_spin_orbit_eV": 0.0, "states_at_fermi_level_with_spin_orbit_per_eV_per_atom": 0.31, "dimensions_of_bonding": 3, "is_polar": false, "nearest_neighbours_Å": {"Au–Au": 2.84, "Mn–Au": 2.87, "Au–Sn": 2.93}, "neighbours": {"Mn": "12 Au at 2.87 to 2.97 Å [cuboctahedron]", "Au1": "1 Mn at 2.87 Å, 8 Au at 2.90 to 3.11 Å and 3 Sn (1 at 2.93 and 2 at 3.01 Å) [cuboctahedron]", "Au2": "8 Au at 2.84 to 2.99 Å, 3 Mn (2 at 2.90 and 1 at 2.97 Å) and 1 Sn at 3.05 Å [cuboctahedron]", "Au3": "8 Au at 2.84 to 3.11 Å, 2 Mn at 2.88 Å and 2 Sn at 2.95 Å [cuboctahedron]", "Sn": "12 Au at 2.93 to 3.05 Å [cuboctahedron]"}, "lowest_mixture_of_other_formulas": [{"formula": "MnAu4", "space_group": "I4/m", "share_of_atoms": 0.625, "formation_energy_eV_per_atom": -0.199, "structure_is_from": "the Materials Project"}, {"formula": "AuSn", "space_group": "P6_3/mmc", "share_of_atoms": 0.25, "formation_energy_eV_per_atom": -0.13, "structure_is_from": "the Materials Project"}, {"formula": "Au", "share_of_atoms": 0.125}], "energy_above_that_mixture_meV_per_atom": 47}, "structure": {"cell": {"a": 9.391, "b": 4.113, "c": 8.25, "beta": 115.58}, "sites": [["Mn", "2a", 0, 0, 0], ["Au", "4i", 0.2408, 0, 0.363], ["Au", "4i", 0.2588, 0, 0.8842], ["Au", "4i", 0.5018, 0, 0.7572], ["Sn", "2c", 0, 0, 0.5]], "relaxed_in": "r²SCAN", "before_relaxation": {"source": "a calculated one from the Alexandria database", "space_group": "C2/m", "cell": {"a": 9.448, "b": 4.155, "c": 8.377, "beta": 116.23}, "sites": [["Mn", "2a", 0, 0, 0], ["Au", "4i", 0.2432, 0, 0.3629], ["Au", "4i", 0.2558, 0, 0.884], ["Au", "4i", 0.4989, 0, 0.7589], ["Sn", "2c", 0, 0, 0.5]]}}, "run_times": {"relaxation_and_ground_state": ["The learned potential PET-OMat, first guess at the structure, which DFT may not use (8 atoms): 7 s on 4 vCPUs (AMD EPYC).", "r²SCAN single point (8 atoms, 64 k-points, spin-polarised): 11 s on 4 vCPUs (AMD EPYC).", "r²SCAN single point, 12 runs (spin-polarised): from 9 s (8 atoms, 300 k-points, light settings) to 84 s (32 atoms, 128 k-points, light settings) on 16 vCPUs (AMD EPYC), summing to 5.3 min.", "r²SCAN relaxation, 3 runs (spin-polarised): from 17 s (8 atoms, 288 k-points, 6 steps) to 2.0 min (16 atoms, 360 k-points, 5 steps) on 16 vCPUs (AMD EPYC), summing to 3.0 min.", "r²SCAN single point with band energies (8 atoms, 720 k-points, bands at 432 k-points, spin-polarised): 35 s on 16 vCPUs (AMD EPYC).", "r²SCAN single point with density of states (8 atoms, 144 k-points, 1,152-point k-mesh for the density of states, spin-polarised): 13 s on 16 vCPUs (AMD EPYC).", "r²SCAN+SOC single point with density of states (8 atoms, 144 k-points, 1,152-point k-mesh for the density of states): 60 s on 16 vCPUs (AMD EPYC).", "Together these used 2.7 vCPU-hours."]}}